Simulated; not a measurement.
{"subject": "Segregation of H as an interstitial to the Σ5 (310)[001] symmetric tilt boundary of TiN (rock salt)", "series": ["Guests as interstitials at the Σ5 (310)[001] symmetric tilt boundary of TiN (rock salt), in which the guest changes", "H as an interstitial at the grain boundaries of TiN (rock salt), in which the boundary changes"], "method": "Plane-wave PAW r²SCAN, at a cutoff of 510 eV, with no spin–orbit coupling, zero-point energy or entropy. The periodic cell has 152 sites and one guest for every 0.57 nm² of the boundary, 7.9 Å from its images. Its size is fixed, and its second boundary, whose atoms are held, is 13.4 Å away. The learned potential PET-MAD proposed forms at the boundary from 56 starts. r²SCAN relaxed 6 of those forms, mostly the likeliest to be lowest. The perfect crystal, in a cell of 128 sites, was searched likewise. Throughout, the perfect crystal included, the guest is an added atom. It may prefer another sort of site, which isn't compared here. A guest beside a vacancy wasn't tried, and a large one may lie lower there. Relaxations ran to 0.015 eV/Å, looser than the program's default, on 6 k-points with a Gaussian smearing of 0.25 eV. Each energy is a single point on 36 k-points, at a smearing of 0.15 eV, with a search for lower electronic states, extrapolated to no smearing. In those the program solves a few k-points and interpolates to the rest, which isn't its default, and the search's trials take a coarser mesh. The other cells' meshes are about as dense. The other methods are such single points on r²SCAN's lowest structures, scaled to their own volume of TiN: PBEsol (480 eV, lengths × 0.9931) and RPBE (480 eV, lengths × 1.01). Neighbours are an element's atoms up to 1.25 times as far as its nearest. A segregation energy is a form's energy less that of the guest's lowest form in the perfect crystal, so a negative one means that the boundary binds it. Whether the guest would dissolve or precipitate isn't tested.", "known_errors": "In our tests on 6 cases in conducting compounds, twice the area moved the lowest segregation energy by 0.03 eV on average (3% of the mean size, and at most 0.05 eV), and the change in the work of separation by 0.02 eV on average (2% of the mean size, and at most 0.03 eV). Harder searches on other potentials found a form over 0.05 eV lower, in the bulk or at the boundary, in 1 of 20 random cases, and on the faces in 1 of 20. The wider cells were of NiAl, RuAl and TiN, the searches were in those, ZrN and TaN, and neither had a silicide or an antisite. An added guest in a conducting compound has many forms. ", "lab_check": "Too few measurements could be compared to pass or fail our segregation energies in conducting compounds. Against the only one, a loosely measured free energy in NiAl, r²SCAN bound the guest too strongly, by 438% of the measured size.", "clean_boundary": {"method": "r²SCAN", "crystal": "rock salt", "sigma": 5, "disorientation_deg": 36.87, "energy_J_m2": 1.994, "excess_volume_A": 0.64, "work_of_separation_J_m2": 2.0, "roomiest_hole_radius_A": 2.1, "roomiest_hole_radius_in_the_bulk_A": 1.83, "repeat_in_coincidence_cells": 1, "found_by": "A search of 609 trials on interatomic potentials, ranked by the learned PET-MAD, varied the grains' slide, the boundary's number of atoms and its repeat, at the crystal's composition. r²SCAN relaxed the lowest candidates, and this is the lowest of those that ended soundly, or the simplest that ties with it. Another form lies within 3% of its energy."}, "in_the_perfect_crystal": [{"form": "interstitial", "r²SCAN": {"nearest_site_of_the_clean_cell_A": 1.83, "guest_to_neighbours_A": {"Ti": [1.79, 1.79, 1.79, 1.79], "N": [1.96, 1.96, 1.96, 1.96]}, "guest_Voronoi_volume_A3": 5.6, "largest_move_of_the_host_A": 0.12, "guest_Bader_charge_e": -0.38}}, {"form": "interstitial", "r²SCAN": {"nearest_site_of_the_clean_cell_A": 0.99, "guest_to_neighbours_A": {"N": [1.04]}, "guest_Voronoi_volume_A3": 6.2, "largest_move_of_the_host_A": 0.18, "guest_Bader_charge_e": 0.19, "above_the_lowest_eV": 0.12}}], "at_the_boundary": [{"form": "interstitial, 0.6 Å from the plane", "such_places_per_nm2": 7.06, "r²SCAN": {"nearest_site_of_the_clean_cell_A": 1.69, "guest_to_neighbours_A": {"Ti": [1.73, 1.8, 1.87], "N": [2.1, 2.37]}, "guest_Voronoi_volume_A3": 9.2, "largest_move_of_the_host_A": 0.17, "guest_Bader_charge_e": -0.57, "segregation_energy_eV": -2.56}}, {"form": "near a site of N, whose atom it has pushed into a hole, 1.8 Å from the plane", "such_places_per_nm2": 7.06, "r²SCAN": {"site_without_the_guest": {"neighbours": "6 Ti at a mean 2.16 Å", "Voronoi_volume_A3": 10.3}, "guest_off_that_site_A": 0.65, "guest_to_neighbours_A": {"Ti": [1.85, 1.86, 2.12, 2.13], "N": [2.04, 2.49]}, "guest_Voronoi_volume_A3": 9.0, "largest_move_of_the_host_but_for_the_pushed_atom_A": 0.3, "guest_Bader_charge_e": -0.65, "segregation_energy_eV": -1.8}}, {"form": "interstitial, 1.1 Å from the plane", "such_places_per_nm2": 7.06, "r²SCAN": {"nearest_site_of_the_clean_cell_A": 1.05, "guest_to_neighbours_A": {"N": [1.03]}, "guest_Voronoi_volume_A3": 8.9, "largest_move_of_the_host_A": 0.21, "guest_Bader_charge_e": 0.41, "segregation_energy_eV": -1.62}}, {"form": "interstitial, 0.3 Å from the plane", "such_places_per_nm2": 7.06, "r²SCAN": {"nearest_site_of_the_clean_cell_A": 1.11, "guest_to_neighbours_A": {"N": [1.04]}, "guest_Voronoi_volume_A3": 8.6, "largest_move_of_the_host_A": 0.41, "guest_Bader_charge_e": 0.41, "segregation_energy_eV": -1.58}}, {"form": "interstitial, 0.8 Å from the plane", "such_places_per_nm2": 7.06, "r²SCAN": {"nearest_site_of_the_clean_cell_A": 1.33, "guest_to_neighbours_A": {"N": [1.05]}, "guest_Voronoi_volume_A3": 8.5, "largest_move_of_the_host_A": 0.3, "guest_Bader_charge_e": 0.34, "segregation_energy_eV": -1.27}}, {"form": "interstitial, 1.1 Å from the plane", "such_places_per_nm2": 7.06, "r²SCAN": {"nearest_site_of_the_clean_cell_A": 1.01, "guest_to_neighbours_A": {"N": [1.03]}, "guest_Voronoi_volume_A3": 9.6, "largest_move_of_the_host_A": 1.35, "guest_Bader_charge_e": 0.4, "segregation_energy_eV": -1.1}}], "lowest_form": {"segregation_energy_eV": {"r²SCAN": -2.56, "PBEsol": -2.33, "RPBE": -2.32}, "agreement": "The methods agree on the sign. In r²SCAN, PBEsol and RPBE the boundary binds the guest. They span 0.24 eV, or 9% of the largest."}, "cohesion": {"method": "The cell is parted at the weakest cut that was found for the clean boundary (others may be as weak) by 13 Å of vacuum, with a dipole correction, and relaxed. The change in the work of separation is the guest's energy on the faces less that in its lowest form at the boundary (Rice and Wang's measure), so a positive one strengthens it and a negative one embrittles it. This is ideal brittle parting, with no plasticity, and it matters only as far as the guest gathers there. r²SCAN relaxed 2 of the potential's forms on the faces.", "lab_check": "Too few measurements could be compared to pass or fail our changes to cohesion in conducting compounds. r²SCAN had the right sign for 0 of 2 guests that mechanical tests find to strengthen NiAl's boundaries, or for 2 of 2 with the guest left where the cut finds it. No other compound was checked.", "with_the_guest_in_its_lowest_form_on_or_just_under_either_face": {"form": "added, 0.3 Å beyond the outermost plane of a face that ends in N and Ti", "r²SCAN": {"guest_to_neighbours_A": {"Ti": [1.93, 1.94], "N": [2.57, 2.88, 2.88, 2.92, 2.92, 3.02]}, "largest_move_of_the_host_A": 0.15, "guest_Bader_charge_e": -0.6, "change_in_work_function_eV": 0.48, "segregation_energy_eV": -3.21}, "change_in_work_of_separation_eV_per_guest": {"r²SCAN": -0.64, "PBEsol": -0.55, "RPBE": -0.59}, "at_this_coverage": {"r²SCAN": {"J_m2": -0.18, "percent_of_the_clean_work": -9.1}}, "agreement": "The methods agree on the sign. In r²SCAN, PBEsol and RPBE it lowers the work of separation of the boundary. They span 0.09 eV, or 14% of the largest."}, "with_the_guest_left_where_that_cut_finds_it": "the same form"}, "structure": {"about": "The lowest form at the boundary, relaxed in r²SCAN, in Å, from the guest outwards. The boundary is normal to z.", "cell": [[4.232, 6.692, 0.0], [-4.232, 6.692, 0.0], [0.0, 0.0, 26.702]], "atoms": "H 0.00 0.00 0.00; Ti 0.00 -0.81 -1.53; Ti -0.01 -1.22 1.32; Ti 0.00 1.87 -0.04; N -0.01 0.79 1.94; N -0.01 1.27 -2.00; N 2.11 -0.78 -1.49; N -2.12 -0.78 -1.49; N -0.01 -2.68 -0.52; N 2.11 -1.32 1.28; N -2.12 -1.32 1.28; N 2.10 1.93 0.00; N -2.11 1.93 0.00; Ti 2.13 0.88 1.77; Ti -2.14 0.88 1.77; Ti 2.12 1.25 -1.95; Ti -2.13 1.25 -1.95; Ti 2.13 -2.51 -0.41; Ti -2.14 -2.51 -0.41; N -0.01 -1.45 -3.43; N -0.01 -2.02 3.26; Ti -0.01 2.64 2.83; Ti -0.01 -0.02 3.94; Ti -0.01 0.62 -4.02; N -0.01 4.04 -0.51; Ti -0.01 3.26 -2.64; Ti 2.11 -1.45 -3.42; Ti -2.12 -1.45 -3.42; Ti -0.01 -3.43 -2.65; Ti 2.10 -2.03 3.22; Ti -2.12 -2.03 3.22; N 2.11 2.67 2.76; N -2.12 2.67 2.76; N 2.11 0.00 3.94; N -2.12 0.00 3.94; N 2.11 0.59 -4.02; N -2.12 0.59 -4.02; N 2.11 3.26 -2.64; N -2.12 3.26 -2.64; Ti -0.01 -4.73 -0.05; Ti -0.01 -4.06 2.81; N -0.01 1.99 4.68; N -0.01 2.60 -4.69; Ti 2.11 1.98 4.71; Ti -2.13 1.98 4.71; Ti -0.01 5.44 1.32; N -0.01 4.69 3.22; Ti -0.01 -2.09 -5.37; N -0.01 -5.44 -1.95; Ti 2.11 2.58 -4.72; Ti -2.12 2.58 -4.72; Ti -0.01 -2.65 5.29; N -0.01 -0.68 5.98; N -0.01 -0.08 -6.05; Ti 0.00 5.89 -1.51; N 2.11 -2.10 -5.40; N -2.12 -2.10 -5.40; N -0.01 -5.93 1.84; N -0.01 -4.09 -4.69; N -0.01 5.26 -3.39; N 2.11 -2.68 5.31; N -2.12 -2.68 5.31; Ti 2.11 -0.08 -6.04; Ti 2.11 -0.70 6.00; Ti -2.12 -0.08 -6.04; Ti -2.12 -0.70 6.00; N -0.01 -4.70 4.67; Ti -0.01 4.04 5.29; Ti -0.01 1.33 6.64; Ti -0.01 1.93 -6.73; Ti -0.01 4.61 -5.36; N 2.11 1.31 6.68; N -2.12 1.31 6.68; Ti -0.01 -6.07 -4.01; N 2.11 1.94 -6.69; N -2.12 1.94 -6.69; Ti -0.01 6.68 3.94; N -0.01 -2.76 -7.40; N -0.01 3.32 7.33; N -0.01 -3.37 7.33; Ti -0.01 -0.78 -8.08; Ti -0.01 -1.37 8.01; Ti 2.11 -2.74 -7.36; Ti -2.12 -2.74 -7.36; Ti -0.01 -4.77 -6.72; Ti 2.11 3.32 7.33; Ti -2.12 3.32 7.33; N 2.11 -1.36 7.97; N -2.12 -1.36 7.97; N 2.11 -0.75 -8.06; N -2.12 -0.75 -8.06; N -0.01 3.93 -7.39; N -0.01 6.02 5.97; Ti -0.01 -5.37 6.64; N -0.01 0.63 8.67; N -0.01 1.27 -8.69; Ti 2.11 0.65 8.64; Ti -2.12 0.66 8.64; N -0.01 6.61 -6.04; Ti 2.11 1.29 -8.66; Ti -2.12 1.29 -8.66; Ti -0.01 5.32 8.01; Ti -0.01 2.60 9.36; N 2.11 2.63 9.34; N -2.12 2.63 9.34; Ti -0.01 3.28 -9.43; Ti -0.01 5.91 -8.08; Ti -0.01 -3.41 -9.43; N -0.01 -2.04 9.97; N 2.11 3.27 -9.43; N -2.12 3.27 -9.43; Ti -0.01 -4.09 9.36; N -0.01 -1.41 -10.13; N -0.01 -5.42 -8.69; Ti 2.11 -2.02 9.94; Ti -2.12 -2.02 9.94; Ti 2.11 -1.39 -10.14; Ti -2.12 -1.39 -10.14; N -0.01 -6.06 8.67; Ti -0.01 0.65 -10.56; Ti -0.01 -0.04 10.70; N 2.11 0.62 -10.60; N -2.12 0.62 -10.60; N 2.11 -0.05 10.71; N -2.12 -0.05 10.71; N -0.01 4.65 9.97; N -0.01 5.28 -10.13; N -0.01 1.96 11.41; Ti 2.11 1.97 11.42; Ti -2.12 1.97 11.42; N -0.01 2.52 -11.53; Ti 2.11 2.38 -11.65; Ti -2.12 2.38 -11.65; Ti -0.01 -2.68 11.84; Ti -0.01 -6.04 -10.56; Ti -0.01 -2.15 -12.02; N -0.01 -4.17 -11.53; N -0.01 -4.73 11.41; N 2.11 -2.71 11.88; N -2.12 -2.71 11.88; N 2.11 -2.10 -12.06; N -2.12 -2.10 -12.06; Ti -0.01 4.02 11.84; Ti -0.01 6.65 10.70; N -0.01 -0.83 12.81; Ti -0.01 4.54 -12.02; Ti 2.11 -0.96 12.93; Ti -2.12 -0.96 12.93; Ti -0.01 1.19 13.30; N 2.11 1.24 13.35; N -2.12 1.24 13.35; N -0.01 5.86 12.81; Ti -0.01 -5.50 13.30"}, "run_times": ["relaxations with the learned potential PET-MAD, which propose the guest's sites, 4 runs (128 to 152 atoms): 122 to 335 s each on 16 vCPUs (AMD EPYC, Intel Xeon).", "r²SCAN relaxation, 16 runs (128 to 153 atoms): 115 to 1,031 s each on 8 vCPUs (AMD EPYC, AMD EPYC 9755, Intel Xeon 6975P-C).", "r²SCAN single point, with a search for lower electronic states, in the DFT code, 2 runs (128 to 152 atoms): 31 to 44 s each on one H200.", "r²SCAN single point, with a search for lower electronic states, in the DFT code, 3 runs (129 to 153 atoms): 30 to 55 s each on one H100.", "PBEsol stresses of the perfect crystal, for its lattice, in the DFT code (2 atoms): 5 s on 16 vCPUs (AMD EPYC).", "PBEsol single point, with a search for lower electronic states, in the DFT code, 2 runs (129 to 153 atoms): 19 to 35 s each on one H100.", "PBEsol single point, with a search for lower electronic states, in the DFT code, 2 runs (128 to 152 atoms): 23 to 26 s each on one H200.", "RPBE stresses of the perfect crystal, for its lattice, in the DFT code (2 atoms): 5 s on 16 vCPUs (AMD EPYC).", "RPBE single point, with a search for lower electronic states, in the DFT code, 2 runs (129 to 153 atoms): 19 to 29 s each on one H100.", "RPBE single point, with a search for lower electronic states, in the DFT code, 2 runs (128 to 152 atoms): 20 to 25 s each on one H200.", "r²SCAN single point, with a search for lower electronic states, in the DFT code, 7 runs (152 to 153 atoms): 722 to 1,156 s each on 16 vCPUs (AMD EPYC, Intel Xeon 6975P-C).", "PBEsol single point, with a search for lower electronic states, in the DFT code, 2 runs (152 to 153 atoms): 526 to 540 s each on 16 vCPUs (AMD EPYC, Intel Xeon 6975P-C).", "RPBE single point, with a search for lower electronic states, in the DFT code, 2 runs (152 to 153 atoms): 501 to 630 s each on 16 vCPUs (AMD EPYC, AMD EPYC 9755)."]}